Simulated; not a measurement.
{"formula": "FeNi3P2", "space_group": "Ibam", "property": "orbital make-up of the electronic states", "method": {"name": "r²SCAN, with Löwdin's projections of the states", "program": "our DFT code", "known_error": "In our tests on 61 crystals, our DFT code and VASP agreed within 0.05 eV on a centre and 1 point on a share nine times in ten, but another choice of orbitals often changes a share by 10 to 60% of itself, and typically moves a centre by 0.1 eV, or by 0.3 for an early metal's d and 0.7 for a metal's p."}, "notes": ["Our DFT code projects the states on free atoms' orbitals, made orthogonal by Löwdin's method, and our own script averages over energy, so counts and shares are approximate.", "A shell's centre is the mean energy of the middle 80% of its filled states, over all its element's atoms, and its marks are the means around their 10% and 90% points. Its count includes its share of the bonds, so a formally empty shell has one too.", "Energies are from the Fermi level, and states are counted down to −12 eV, or −17 for P 3p. A shell may have gaps between its marks, so its centre is a mean and needn't be a level. Weight in a distant band can pull a mark far out, and the centre too.", "Densities of states are of both spins, and are converged to about 5%, except beside narrow peaks and in dips. Those at the Fermi level are averaged over about 0.1 eV, so beside a steep edge they take in its tail.", "The rest of the states lies in shells that aren't named, such as most elements' outer s, or in no orbital, as between the atoms. Most metals' empty p shells aren't projected on, so their neighbours' counts and shares take in part of that weight.", "The remaining notes are on the crystal's structure and ground state.", "r²SCAN puts the magnetic metals Cr, Fe and Co too low in energy beside many of their compounds, so one that has been made can seem unstable, most of all where that element is among its competing phases."], "values": {"filled_shells": {"Fe 3d": {"electrons_per_atom": 7.1, "centre_eV": -2.15, "lower_mark_eV": -5.3, "upper_mark_eV": -0.5}, "Ni 3d": {"electrons_per_atom": 8.9, "centre_eV": -2.32, "lower_mark_eV": -4.6, "upper_mark_eV": -0.9}, "P 3p": {"electrons_per_atom": 3.7, "centre_eV": -5.63, "lower_mark_eV": -7.6, "upper_mark_eV": -2.8}}, "states_at_the_fermi_level_per_eV_per_atom": 0.26, "mean_states_per_eV_per_atom_in_ranges_from_the_fermi_level": {"−1.5 to 0 eV": 1.1, "−0.3 to 0 eV": 0.42, "0 to 0.3 eV": 0.26, "0 to 1.5 eV": 0.5}, "shares_at_the_fermi_level_percent": {"Ni 3d": 57, "Fe 3d": 20, "P 3p": 13, "the rest": 10}, "states_at_the_fermi_level_per_eV_per_atom_of_its_element": {"Fe 3d": 0.32, "Ni 3d": 0.29, "P 3p": 0.098}}, "structure": {"cell": {"a": 4.859, "b": 11.08, "c": 4.964}, "sites": [["Fe", "4a", 0, 0, 0.25], ["Ni", "4b", 0.5, 0, 0.25], ["Ni", "8j", 0.2467, 0.3165, 0], ["P", "8j", 0.2324, 0.124, 0]], "relaxed_in": "r²SCAN", "starting_structure": "a calculated one from the Alexandria database"}, "ground_state": {"method": "r²SCAN", "program": "our DFT code", "energy_above_hull_meV_per_atom": 67, "magnetic_order": "none"}, "notes_on_the_results": {"notes": ["Within 1.5 eV of the Fermi level the density of states, per eV and atom and averaged over about 0.1 eV, is highest (1.82) at −0.95 eV. Within 1.5 eV of the Fermi level it is lowest (0.24) at +0.05 eV."]}, "run_times": {"this_property": ["Our DFT code, r²SCAN single point with density of states (12 atoms, 8×8×8 k-mesh, 15×15×15 k-mesh for the density of states): 38 s on 16 vCPUs (AMD EPYC)."]}}